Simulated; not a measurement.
{"formula": "Ba4Bi2S", "space_group": "C2/m", "property": "refractive index and optical absorption", "method": {"name": "r²SCAN with spin–orbit coupling, by independent particles, with the shift that would give HSE06's gap without the coupling, and without excitons, local fields or phonons", "program": "dft", "known_error": "In our tests it missed 15 measured gaps of compounds of Tl, Pb or Bi by 0.4 eV on average, mostly too low, and eight refractive indices were 4% too high."}, "notes": ["Each transition is smeared by 0.1 eV, which limits how well an onset is placed.", "The remaining notes are on the crystal's structure and ground state.", "The ground state's two gaps alone don't show whether spin–orbit coupling has inverted the bands.", "Without spin–orbit coupling, the gap in r²SCAN+rVV10 of a compound of Pb, Bi or Po can be far wider than the real one, as it is in PbTe and Bi₂Te₃.", "With spin–orbit coupling a gap in r²SCAN+rVV10 is usually too narrow, unless the bands are inverted, so it needn't be nearer the real one than the gap without."], "values": {"refractive_index_at_long_wavelengths": 3.3, "electronic_permittivity": 10.9, "refractive_index_at_589_nm": 3.29, "refractive_index_at_589_nm_by_polarisation": {"at 44° from c": 3.16, "along b": 3.28, "at 19° from a": 3.5}, "birefringence_at_long_wavelengths": 0.417, "birefringence_at_589_nm": 0.335, "abbe_number": null, "onset_of_direct_absorption_at_1_per_μm_eV": 0.57, "onset_above_band_gap_eV": 0.1, "onset_of_direct_absorption_at_10_per_μm_eV": 1.22, "direct_absorption_at_589_nm_per_μm": 25, "efficiency_of_an_ideal_solar_cell_0.5_μm_thick_by_direct_absorption_percent": 12.4}, "structure": {"cell": {"a": 13.79, "b": 4.846, "c": 9.322, "beta": 114.98}, "sites": [["Ba", "4i", 0.0767, 0, 0.3762], ["Ba", "4i", 0.3384, 0, 0.9333], ["Bi", "4i", 0.3429, 0, 0.3142], ["S", "2a", 0, 0, 0]], "relaxed_in": "r²SCAN+rVV10", "starting_structure": "a calculated one from the Alexandria database"}, "ground_state": {"method": "r²SCAN+rVV10", "program": "dft", "energy_above_hull_meV_per_atom": 93, "magnetic_order": "none"}, "notes_on_the_results": {"notes": ["Every transition is moved up by 0.24 eV, which without the coupling would make the least direct gap 0.87 eV, as in HSE06. The coupling narrows r²SCAN's least direct gap by 0.39 eV, to 0.24 eV, which the shift makes 0.49 eV. It narrows r²SCAN's band gap by 0.30 eV, and the same change turns the 0.77 eV in HSE06 into 0.47 eV.", "Some polarisation reaches 1 per μm at 0.50 eV, and at 0.96 eV all of them do, a spread of 0.47 eV. The first polarisation lies at 52° from c and the last at 32° from c, 84° apart.", "Up to 7 eV, the mean ε₂, smoothed by 0.1 eV, has peaks of 8.5 at 2.4 eV and 8.4 at 4.3 eV.", "Light of 589 nm lies above the direct gap, so the index there is the real part of a complex one, which we haven't tested and which can change fast with the wavelength. The mean index doesn't rise from 656 nm to 486, where it is 3.22 and 2.89, so it has no Abbe number.", "Sunlight (AM1.5G) offers 66.8 mA/cm² above the band gap of 0.47 eV, of which a film 500 nm thick on a mirror, with no reflection at its front, absorbs 62.6. With only the radiative loss of a perfect absorber with that gap, a film's efficiency would be 12.4%.", "Without the coupling, by the same functional and shift, absorption would reach 1 per μm at 0.95 eV, which is 0.18 eV above its band gap of 0.77 eV; the spread between polarisations would be 0.33 eV; at 589 nm the absorption would be 18 per μm and the index 3.38; a film's efficiency would be 22.3%."]}, "run_times": {"this_property": ["r²SCAN single point, 2 runs (7 atoms): 7 s (36 k-points) and 17 s (144 k-points) on 4 vCPUs (AMD EPYC).", "r²SCAN single point with band energies (7 atoms, 100 k-points, bands at 140 k-points): 6 s on 16 vCPUs (AMD EPYC).", "r²SCAN single point with band energies (7 atoms, 100 k-points, bands at 10 k-points): 11 s on 4 vCPUs (AMD EPYC).", "HSE06 single point with band energies (7 atoms, 72 k-points, bands at 4 k-points): 23 s on 16 vCPUs (AMD EPYC).", "r²SCAN+SOC single point with band energies (7 atoms, 60 k-points, with a search for the band edges over many further k-points): 13 s on 16 vCPUs (AMD EPYC).", "r²SCAN+SOC ground state and band symmetries (7 atoms, 6×6×6 k-mesh): 56 s on 16 vCPUs (AMD EPYC).", "r²SCAN+SOC single point with independent-particle optics (7 atoms, 189 k-points, 1,512-point k-mesh for the optics, 212 bands): 5.9 min on 16 vCPUs (AMD EPYC).", "r²SCAN single point with independent-particle optics (7 atoms, 189 k-points, 1,512-point k-mesh for the optics, 106 bands): 66 s on 16 vCPUs (AMD EPYC).", "r²SCAN single point with independent-particle optics (7 atoms, 120 k-points, 60-point k-mesh for the optics, 106 bands, k·p interpolation between the k-points): 50 s on 4 vCPUs (AMD EPYC).", "Together these used 2.4 vCPU-hours."]}}